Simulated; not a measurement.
{"formula": "BaMgGeSe4", "space_group": "P2_1/m", "property": "orbital make-up of the electronic states", "method": {"name": "r²SCAN+rVV10, with Löwdin's projections of the states", "program": "our DFT code", "known_error": "In our tests on 61 crystals, our DFT code and VASP agreed within 0.05 eV on a centre and 1 point on a share nine times in ten, but another choice of orbitals often changes a share by 10 to 60% of itself, and typically moves a centre by 0.1 eV, or by 0.3 for an early metal's d and 0.7 for a metal's p."}, "notes": ["Our DFT code projects the states on free atoms' orbitals, made orthogonal by Löwdin's method, and our own script averages over energy, so counts and shares are approximate.", "A shell's centre is the mean energy of the middle 80% of its filled states, over all its element's atoms, and its marks are the means around their 10% and 90% points. Its count includes its share of the bonds, so a formally empty shell has one too.", "Energies are from the valence-band top, and states are counted down to −17 eV. A shell may have gaps between its marks, so its centre is a mean and needn't be a level. Weight in a distant band can pull a mark far out, and the centre too.", "The shares of the highest filled and the lowest empty state are means over any states that are degenerate with them. Those within 0.3 eV can differ, since a flatter band nearby can outweigh that state.", "The rest of the states lies in shells that aren't named, such as most elements' outer s, or in no orbital, as between the atoms. Most metals' empty p shells aren't projected on, so their neighbours' counts and shares take in part of that weight.", "The empty d shell of Ba is projected on for the shares, and not for the counts.", "The d shell of Ba is wide enough to take in part of the neighbours' states, so its weight in the filled states can be too high.", "These states are calculated without spin–orbit coupling, which would split Ba 5p and Se 4p.", "The remaining notes are on the crystal's structure and ground state.", "The gap in r²SCAN+rVV10 is typically 20 to 30% too narrow, by our tests."], "values": {"filled_shells": {"Ba 5p": {"electrons_per_atom": 6.0, "centre_eV": -13.14, "lower_mark_eV": -13.7, "upper_mark_eV": -12.3}, "Ge 4s": {"electrons_per_atom": 1.3, "centre_eV": -9.9, "lower_mark_eV": -14.3, "upper_mark_eV": -7.6}, "Ge 4p": {"electrons_per_atom": 2.3, "centre_eV": null, "lower_mark_eV": null, "upper_mark_eV": -3.0}, "Se 4p": {"electrons_per_atom": 4.9, "centre_eV": -2.32, "lower_mark_eV": -4.8, "upper_mark_eV": -0.8}}, "shares_within_0.3_eV_of_the_valence_band_top_percent": {"Se 4p": 96, "Ba 5d": 1, "the rest": 2}, "shares_within_0.3_eV_of_the_conduction_band_bottom_percent": {"Se 4p": 44, "Ge 4s": 30, "Ba 5d": 12, "Ge 4p": 1, "the rest": 14}, "shares_of_the_highest_filled_state_percent": {"Se 4p": 97, "Ba 5d": 1, "the rest": 2}, "shares_of_the_lowest_empty_state_percent": {"Se 4p": 42, "Ge 4s": 32, "Ba 5d": 5, "the rest": 20}}, "structure": {"cell": {"a": 6.471, "b": 7.21, "c": 8.541, "beta": 105.18}, "sites": [["Ba", "2e", 0.227, 0.25, 0.0678], ["Mg", "2e", 0.2805, 0.25, 0.6219], ["Ge", "2e", 0.7981, 0.25, 0.6743], ["Se", "2e", 0.529, 0.25, 0.4316], ["Se", "2e", 0.6245, 0.25, 0.8869], ["Se", "4f", 0.039, -0.0003, 0.7205]], "relaxed_in": "r²SCAN+rVV10", "starting_structure": "a calculated one from the Alexandria database"}, "ground_state": {"method": "r²SCAN+rVV10", "program": "our DFT code", "energy_above_hull_meV_per_atom": 94, "magnetic_order": "none"}, "notes_on_the_results": {"notes": ["Part of Ge 4p lies far down, among the s bands, which pull its lower mark down to −12.9 eV, and can pull its centre too, which comes out at −6.11 eV, so neither is given as a value.", "The highest energy at which Ba 5p holds most of the states is −12.91 eV, and the next band begins 0.05 eV above that."]}, "run_times": {"this_property": ["Our DFT code, r²SCAN+rVV10 single point with density of states, 2 runs (14 atoms, 48 k-points, 504-point k-mesh for the density of states): 40 to 45 s each on 16 vCPUs (AMD EPYC).", "Of these, the runs added for the analysis of the shells (methods run: r²SCAN+rVV10) used 12 vCPU-minutes.", "Of these, the runs added for the analysis of the band edges (methods run: r²SCAN+rVV10) used 11 vCPU-minutes.", "A calculation may also rest on runs that weren't added for it."]}}